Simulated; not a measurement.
{"formula": "Hf2RhPt", "space_group": "Pmc2_1", "property": "optical response and colour of a metal", "method": {"name": "r²SCAN", "program": "dft", "known_error": "In our tests on 21 metals, its reflectance near 633 nm missed the measured one by 4 percentage points in the median, but by 19 to 28 in copper, TiN and AuAl₂, and in an earlier test by 38 in VN."}, "notes": ["The spectrum is that of independent particles, without local fields or spin–orbit coupling. The free electrons' damping isn't calculated, but taken as 0.1 eV. The transitions between bands are smeared by 0.1 eV, and their lifetimes, which would smooth peaks and dips, are left out.", "A reflectance is a flat surface's at normal incidence, and the colour is that of its mirror reflection in daylight. They and ε are means over polarisations. The film is free-standing and has that mean ε, and the sunlight is AM1.5G. The sphere is far smaller than the wavelength, and a value for a range is a mean over photon energy.", "The lowest plasmon is taken as the first energy at which ε₁ rises through zero with an ε₂ under 2, or under 5 if that zero is sharp. The strongest peak of energy loss can lie far higher. Over 8 eV ε₁ often grazes zero, so the plasmon can be many eV wide, and another zero could have counted. Its energy hasn't been tested against measurement."], "structure": {"cell": {"a": 4.389, "b": 5.358, "c": 6.187}, "sites": [["Hf", "2a", 0, 0.1109, 0], ["Hf", "2b", 0.5, 0.3935, 0.3504], ["Rh", "2a", 0, 0.4245, 0.6286], ["Pt", "2b", 0.5, 0.0931, 0.7183]], "relaxed_in": "r²SCAN", "starting_structure": "a guess, made by putting other elements into another crystal's structure, and relaxing or resizing it with learned potentials"}, "values": {"unscreened_plasma_energy_of_free_electrons_eV": 3.32, "least_unscreened_plasma_energy_over_polarisations_eV": 3.24, "polarisation_of_plasmon_and_onset": "none, as they are those of the mean ε", "lowest_plasmon_eV": 14.15, "interband_onset_eV": null, "reflectance_percent": {"450 nm": 49, "550 nm": 47, "633 nm": 47, "650 nm": 47}, "permittivity_at_633_nm": {"ε1": 6.3, "ε2": 16}, "interband_ε2": {"0.5 eV": 67, "0.75 eV": 45, "1 eV": 31, "1.25 eV": 19, "1.5 eV": 18, "2 eV": 16, "3 eV": 17, "5 eV": 12}, "colour_CIELAB": {"L*": 74, "a*": 1, "b*": -2, "C*": 2}, "sunlight_absorbed_by_an_opaque_piece_percent": 47, "daylight_through_a_10_nm_film_percent": 26, "width_of_hyperbolic_range_eV": 0.0, "absorption_of_a_small_sphere_in_water_um2_per_um3": {"400 to 700 nm": 12, "700 to 1350 nm": 6.3}, "mean_interband_ε2_from_800_to_2500_nm": 34}, "ground_state": {"method": "r²SCAN", "program": "dft", "energy_above_hull_meV_per_atom": 30, "magnetic_order": "none"}, "notes_on_the_results": {"notes": ["The free electrons' plasma energy is 3.32 eV (3.2 along a, 3.3 along b and 3.4 along c). The mean ε₁ first rises through zero at 1.33 eV, but with an ε₂ of 18 that is too damped to count as a plasmon. The lowest zero that is sharp, or has little loss, is the plasmon at 14.15 eV.", "The mean ε₂ of the transitions between bands is already over 1 at 0.3 eV, the lowest energy that is looked at, so no onset is given. A clear window, in which it stays under 1 just above the plasmon, is looked for only where the plasmon lies under 5 eV.", "At 633 nm, depending on the polarisation, it reflects 45% along a, 47% along b and 48% along c, a contrast of 3 points.", "The absorption of a small sphere of it in water has no strong, clear peak between 0.5 and 5 eV, but rises to 41 μm² per μm³ by 5 eV. The sphere's plasmon needs ε₁ near −3.5 and a small ε₂.", "From 1.22 eV to 1.84 eV, ε₁ is negative for one polarisation and positive for another, and that is the widest of several such stretches. But to count as hyperbolic it has to be larger in size than ε₂ in both, and no such range is 0.05 eV wide. Within that stretch it comes nearest at 1.36 eV, where ε is 3.7 + 13i along a, 5.1 + 20i along b and −6.3 + 22i along c."]}, "run_times": {"this_property": ["r²SCAN single point with independent-particle optics (8 atoms, 420 k-points, 210-point k-mesh for the optics, 171 bands, k·p interpolation between the k-points): 2.5 min on 4 vCPUs (AMD EPYC)."]}}